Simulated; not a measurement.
{"formula": "ZrRhGa", "space_group": "P6_3/mmc", "property": "Bader charges", "method": {"name": "r²SCAN, with Bader's analysis of the density", "program": "our DFT code", "known_error": "In our tests on over 100 crystals, our DFT code's and VASP's mean charges of an element differed by 0.01 e in the median, and by about 0.3 e at most, in perchlorates, where our DFT code's match a calculation with all the electrons."}, "notes": ["A Bader charge is not an oxidation state: in a salt it's usually smaller, and in an alloy it also counts how the atoms share the space.", "Our own script averages the atoms' charges, and gives any maximum of the density on a bond between two like atoms of a non-metal or metalloid to those atoms.", "Electrons between the atoms, as in an electride, count as an atom's unless the density has a maximum there."], "structure": {"cell": {"a": 4.466, "c": 5.713}, "sites": [["Zr", "2a", 0, 0, 0], ["Rh", "2c", "1/3", "2/3", 0.25], ["Ga", "2d", "1/3", "2/3", 0.75]], "relaxed_in": "r²SCAN", "starting_structure": "a calculated one from the Alexandria database"}, "values": {"mean_charges_e": {"Zr": 1.41, "Rh": -1.25, "Ga": -0.17}, "mean_basin_volumes_Å3": {"Zr": 13.8, "Rh": 20.4, "Ga": 15.2}}, "ground_state": {"method": "r²SCAN", "program": "our DFT code", "energy_above_hull_meV_per_atom": 77, "magnetic_order": "none"}, "notes_on_the_results": {"notes": ["The remaining notes are on the crystal's structure and ground state.", "The crystal lies 77 meV per atom above another structure of this formula, one from the Materials Project in space group P-62m."]}, "run_times": {"this_property": ["Our DFT code, r²SCAN single point with Bader charges (6 atoms, 1,089 k-points): 29 s on 4 vCPUs (Intel Xeon)."]}}